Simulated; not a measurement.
{"formula": "LaMgGa2Al2", "space_group": "P-3m1", "property": "plasma frequency and Fermi velocity", "method": {"name": "r²SCAN", "program": "The DFT code and BoltzTraP2 26.3.1", "known_error": "In our tests on 28 metals, its plasma frequencies missed the measured ones by 13% in the median and were mostly too high, most of all in the magnets Fe and FeSn, at 1.7 and 2.6 times the measured."}, "notes": ["BoltzTraP2 interpolated the bands from 1480 irreducible k-points. The sums over the Fermi surface are at 300 K, without spin–orbit coupling. The plasma frequency is Drude's, unscreened. All electrons are taken to have one mean free path λ, which isn't calculated. Correlations that make electrons heavier are left out."], "values": {"plasma_frequency_eV": 4.63, "rms_fermi_velocity_1e5_m_per_s": 7.4, "resistivity_times_mean_free_path_1e-16_ohm_m2": 18.4, "lowest_plasma_frequency_eV": 2.25, "highest_plasma_frequency_eV": 5.45, "resistivity_times_mean_free_path_along_best_axis_1e-16_ohm_m2": 13.7, "resistivity_times_mean_free_path_along_worst_axis_1e-16_ohm_m2": 60.6}, "structure": {"cell": {"a": 4.529, "c": 6.978}, "sites": [["La", "1a", 0, 0, 0], ["Mg", "1b", 0, 0, 0.5], ["Ga", "2d", "1/3", "2/3", 0.2856], ["Al", "2d", "1/3", "2/3", 0.6905]], "relaxed_in": "r²SCAN", "starting_structure": "a calculated one from the Alexandria database"}, "ground_state": {"method": "r²SCAN", "program": "dft", "energy_above_hull_meV_per_atom": 30, "magnetic_order": "none"}, "notes_on_the_results": {"notes": ["The plasma frequency is 5.45 eV in the ab plane and 2.25 along c, with a root mean square of 4.63. On their own k-mesh, these sums have 0.31 states per eV and atom at the Fermi level.", "The resistivity times λ is 13.7 × 10⁻¹⁶ Ω m² in the ab plane and 60.6 along c, with a harmonic mean of 18.4."]}, "run_times": {"this_property": ["r²SCAN single point with band energies, 2 runs (6 atoms, 450 k-points): 12 s (bands at 80 k-points) and 17 s (bands at 238 k-points) on 4 vCPUs (AMD EPYC).", "r²SCAN single point with band energies, 5 runs (6 atoms, 450 k-points): from 8 s (bands at 320 k-points) to 15 s (bands at 1,480 k-points) on 16 vCPUs (AMD EPYC), summing to 51 s.", "BoltzTraP2, band interpolation and Boltzmann transport, 4 runs (6 atoms): from 12 s (5 bands, 80 irreducible k-points) to 29 s (6 bands, 1,480 irreducible k-points) on 4 vCPUs (AMD EPYC), summing to 69 s.", "Together these used 20 vCPU-minutes."]}}